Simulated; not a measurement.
{"formula": "Ag2CuAsO4", "space_group": "P1", "property": "spin–orbit splittings at the band edges", "method": {"name": "r²SCAN with spin–orbit coupling", "program": "dft", "known_error": "In our tests on 11 semiconductors with no atom heavier than tellurium, r²SCAN's split-off energies were typically 5% under the measured ones (in Carrier and Wei, arXiv:cond-mat/0403409), while its gaps are usually too narrow, and its spin splittings have had only one test against measurement (Sakano et al., arXiv:1205.3005)."}, "notes": ["The bands, and so the gap, were made self-consistent with spin–orbit coupling, with no atom moved.", "Coordinates of k are in the reciprocal axes of the conventional cell.", "The remaining notes are on the crystal's structure and ground state.", "r²SCAN binds monovalent Cu in oxides too weakly against divalent Cu and the metal, by about 0.1 eV for each Cu atom in our test against measurement. So it makes Cu₂O unstable against CuO and Cu, though the real one is stable.", "r²SCAN puts Cu's and Ag's filled d levels too high, so such a compound's gap is typically 0.8 to 1.5 eV too narrow, and can close."], "caution": "Some of these results are doubtful; see the notes after them.", "values": {"r²SCAN_gap_without_the_coupling_eV": 0.32, "r²SCAN_gap_with_the_coupling_eV": 0.3, "valence_top_at": "near k = (0.52, −0.31, 0.15)", "conduction_bottom_at": "Γ", "valence_spin_splitting_meV": 37, "conduction_spin_splitting_meV": 0, "conduction_spin_splitting_coefficient_α_eV_Å": 0.12}, "structure": {"cell": {"a": 4.998, "b": 5.058, "c": 5.294, "alpha": 63.7, "beta": 64.95, "gamma": 85.22}, "sites": [["Ag", "1a", 0, 0, 0], ["Ag", "1a", 0.1661, 0.7502, 0.5344], ["Cu", "1a", 0.3814, 0.6061, 0.9755], ["As", "1a", 0.7407, 0.3126, 0.4837], ["O", "1a", 0.0924, 0.2628, 0.2618], ["O", "1a", 0.5272, 0.9908, 0.6308], ["O", "1a", 0.6147, 0.5976, 0.2576], ["O", "1a", 0.753, 0.3794, 0.7667]], "relaxed_in": "r²SCAN", "starting_structure": "a calculated one from the Alexandria database"}, "ground_state": {"method": "r²SCAN", "program": "dft", "energy_above_hull_meV_per_atom": 71, "magnetic_order": "none"}, "notes_on_the_results": {"notes": ["r²SCAN's gap with the coupling, 0.30 eV, is well under HSE06's with spin–orbit coupling, 1.08, which can make the spin splittings many times too large.", "Without the coupling, neither edge is a threefold level that lies clear of the other bands, so no split-off energy is given.", "Spins at the valence edge: the band's two branches lie 37 meV apart, with their spins roughly along [0 1 −3]. The edge is a valley away from the k-points at which time reversal makes them meet, so it has no linear coefficient. Of such points the band comes nearest to the edge at the zone-boundary point k = (0.5, −0.5, 0), 31 meV lower, near which its branches part by 2αk, with α of 0.14 eV Å roughly along [1 2 −1] and next to nothing across it.", "Spins at the conduction edge: the band's two branches lie within 1 meV of each other. Near Γ they part by 2αk, with a linear coefficient α of 0.12 eV Å roughly along [2 3 −2] and next to nothing across it. The spins keep mostly to one axis, roughly along [1 −2 −3]. Their component along it makes up 98% of their squared length, with each direction of k weighted by its splitting squared. By the same measure, Rashba's pattern makes up 50%."]}, "run_times": {"this_property": ["r²SCAN+SOC single point with band energies (8 atoms, 150 k-points, with a search for the band edges over many further k-points): 29 s on 16 vCPUs (AMD EPYC)."]}}